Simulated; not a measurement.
{"formula": "K2BiWO4(PO4)", "space_group": "Ibca", "property": "band gap", "method": {"name": "HSE06, without phonons or spin–orbit coupling, but for the values that name the coupling", "program": "dft"}, "notes": ["HSE06's band edges were sought on its k-mesh, at points where the ground state's bands lie at or near their edges, and where its own levels pointed to a narrower gap. So a place that symmetry doesn't fix is usually taken from those bands, and is only rough.", "The change that spin–orbit coupling makes to the gap is from HSE06 made self-consistent with it.", "HSE06's band edges weren't searched for again with the coupling, so its gap with that may really be narrower.", "Coordinates of k are in the reciprocal axes of the conventional cell."], "caution": "The crystal's structure or ground state is in some doubt; see the notes after the results.", "values": {"band_gap_eV": 5.34, "gap_type": "indirect", "valence_top_at": "near k = (0.45, 0.04, 0.05)", "conduction_bottom_at": "Γ", "least_direct_gap_eV": 5.47, "least_direct_gap_at": "Γ", "band_gap_with_spin_orbit_eV": 4.73, "least_direct_gap_with_spin_orbit_eV": 4.81}, "structure": {"cell": {"a": 7.059, "b": 12.482, "c": 19.764}, "sites": [["K", "16f", 0.0318, 0.0788, 0.1557], ["Bi", "8d", 0.25, 0.3297, 0], ["W", "8e", 0, 0.25, 0.3316], ["P", "8d", 0.25, 0.0726, 0], ["O", "16f", 0.0599, 0.1379, 0.7813], ["O", "16f", 0.0811, 0.15, 0.0111], ["O", "16f", 0.2037, 0.2178, 0.3825], ["O", "16f", 0.2232, 0.0004, 0.5618]], "relaxed_in": "r²SCAN", "starting_structure": "a measured one from the Crystallography Open Database"}, "ground_state": {"method": "r²SCAN", "program": "dft", "energy_above_hull_meV_per_atom": 1, "band_gap_eV": 4.5, "band_gap_with_spin_orbit_eV": 3.95, "magnetic_order": "none"}, "notes_on_the_results": {"notes": ["The remaining notes are on the crystal's structure and ground state.", "The ground state's band edges weren't searched for again with spin–orbit coupling, so its gap with that may be too wide."], "on_the_method": {"known_error": "In our tests on 35 oxides of early transition metals to which it gave over 4 eV, HSE06's gap was always wider than the measured one, mostly an edge of absorption, by 1.0 eV on average."}}, "run_times": {"this_property": ["HSE06 single point with band energies, 2 runs (52 atoms, 9 k-points): 38 s (bands at 1 k-point) and 55 s (bands at 6 k-points) on 32 vCPUs (AMD EPYC).", "HSE06+SOC single point with band energies (52 atoms, 9 k-points, bands at 1 k-point): 3.3 min on 32 vCPUs (AMD EPYC).", "Together these used 2.6 vCPU-hours."]}}